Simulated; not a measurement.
{"fragment": "IrF6", "formula": "IrF6", "covered_by": "O*, 8 in the cell, or 7.3 a nm²", "face": "Ir(211)", "about": "Part of a network of reactions for the thermal atomic layer deposition of Ir on itself. The slab was cut from the crystal at rev-vdW-DF2's lattice (a = 3.859 Å), and is 8.5 Å thick, with its lowest 50% of atoms held. It has (111) terraces three atoms wide, between (100) steps. In rev-vdW-DF2's tests of this slab with Cl, CO and an adatom, a finer k-mesh than the energies' moved an energy of adsorption by up to 0.008 eV (0.4%), a wider cell (where the site was the same) by 0.009 eV (0.5%), and more held layers by 0.02 eV (1.2%), where the percentages are of those energies' mean size.", "method": "Plane-wave PAW DFT in our DFT code. rev-vdW-DF2 made the structures and vibrations, from starts that learned potentials proposed, and r²SCAN+rVV10, optB88-vdW and RPBE are single points on those structures. optB88-vdW is close kin to rev-vdW-DF2, so their agreement shows little. RPBE has no dispersion, so it binds large fragments too weakly, to the slab and to each other. A star marks what is adsorbed. Energies are electronic, with no zero-point energy unless they say so. PET-MAD ran with D3 dispersion. The slab is Ir72, with its lowest 36 atoms held, in a cell of 1.09 nm² by 25 Å, with a dipole correction. Its k-mesh is 2×2 shifted for structures and 3×3 shifted for energies, which are extrapolated from a Gaussian smearing of 0.2 eV. Each energy had a search for lower electronic states. rev-vdW-DF2's also tested for a magnet, and the other methods have spin only where it found one. In a bond or a structure the slab's atoms are marked (s) and the layer's (l), and z is from the slab's highest atom under the layer alone. Atoms count as bonded within 1.22 times the sum of their covalent radii plus 0.1 Å, and hollows of different stacking aren't told apart. Wavenumbers are with the slab held still, so by the reduced mass the stretch of a bond to one of its atoms is too low, by up to about half where that atom is much the lighter. The layer is held still too, so the stretch of a heavy atom's bond to one of its light atoms can be several times too low. The layer's copies are spectators, and whatever the equation names is added to them. Every structure has that same count, which stay whole on the slab but are arranged anew, and its energy is taken against the layer alone, as its own search arranged it, which needn't be the lowest way. What is added can squeeze the spectators into the rest of a small cell, which can cost more than on a wide face at this coverage. Only a metal atom that is added, bare or in a complex, may bond to spectators, and not if one of its ligands is their like. Any other bond to one counts as another species, and so as another step. Whether such a layer would form, or last at a process's temperature, isn't tested here.", "the_layer_alone_in_rev-vdW-DF2": {"copies_by_their_bonds": {"O to 2 Ir": 6, "O to 3 Ir": 2}}, "known_errors": ["Against 9 binding energies of H, O and small molecules on Ru, Rh and Ir, derived from measurements, the mean absolute error was 0.33 eV (29% of the mean size) in rev-vdW-DF2, 0.49 (43%) in r²SCAN+rVV10, 0.33 (29%) in optB88-vdW and 0.29 (25%) in RPBE. In rev-vdW-DF2, all of them were too strong. RPBE's error is mostly that of NH₃ and two alkanes, which it binds too weakly or not at all. In rev-vdW-DF2, 7 differences between them of over 0.2 eV (0.61 on average) were 25% off, and 100% had the right sign. So rev-vdW-DF2 missed our pass mark (0.2 eV and 25%, with differences under 50% off and 85% right in sign). Trends between faces are barely tested. No measured case had a halogen, a precursor or a large ligand, or was on Mo or a compound.", "In all 26 whole reactions that were checked against tabulated enthalpies (of metal halides, carbonyls and RuO₄), all four methods put the way from the gaseous precursor to the film too far uphill, by a mean 1.6 to 1.9 eV a molecule (47% to 57% of the mean size). Their spread doesn't show this error, and how it's shared among the steps is unknown.", "That check is of clean faces. Among spectators only two values were checked, water's binding among O on Ru and CO's barrier to burning among O on Rh (with 0.44 of a layer, against the measured 0.5), and the mean absolute error was 0.18 eV (20% of the mean size) in rev-vdW-DF2, 0.33 (37%) in r²SCAN+rVV10, 0.18 (21%) in optB88-vdW and 0.27 (30%) in RPBE. These are too few for a pass.", "A lower arrangement may exist. A fragment that is no step's reactant has seldom had such a start.", "Of 161 random states and tops on covered faces, a search twice as long from another seed found one lower by over 0.1 eV for 29 (18%), by 1.12 eV at most, and only a higher one for 25. It found one for 1 of the 2 that had none.", "In 14 random cases with no spin in the narrower cells, VASP's r²SCAN+rVV10 gave the saddles' heights over their two ends within 0.008 eV of this program's on average (1.0% of their mean size), and 0.04 eV at worst."], "search": "The learned potential PET-MAD relaxed 56 starts, and then 64 changes to the lowest. The starts brought the free molecule down onto the layer or into a hole in it, or took its poses from the clean face, so a lower form may lie behind a barrier. Another learned potential relaxed the lowest again. DFT relaxed 5 of the proposed structures.", "reaction": "IrF6(g) → IrF6*", "its_energy_eV": {"covered": {"rev-vdW-DF2": -1.58, "r²SCAN+rVV10": -2.32, "optB88-vdW": -1.75, "RPBE": 0.03, "range": "2.35 eV, 165% of their mean size (0.74 eV without RPBE)", "signs": "too near zero to tell"}, "clean": {"rev-vdW-DF2": -2.92, "r²SCAN+rVV10": -3.47, "optB88-vdW": -3.07, "RPBE": -1.76}}, "rise_from_the_clean_face_eV": {"rev-vdW-DF2": 1.35, "r²SCAN+rVV10": 1.14, "optB88-vdW": 1.32, "RPBE": 1.79, "range": "0.65 eV, 46% of their mean size (0.21 eV without RPBE)", "signs": "agree"}, "entrance": "PET-MAD pressed the molecule through the layer onto the slab and lifted it off in several ways, and DFT relaxed only the highest point of the lowest one or two, with the height of its centre held and springs that keep its bonds from stretching far, which can raise it. A point whose layer then moved by over 0.8 Å is passed over, so the easiest way in may be lower. It lay 3.3 Å from the slab, and at -0.40 eV against the free molecule in rev-vdW-DF2. So no clear barrier over the gas was seen, but the potential may hide one further in.", "in_rev-vdW-DF2": {"bonded": "F to 1 Ir (×3)", "bonded_on_the_clean_face": "Ir to 1 Ir; F to 1 Ir (×3)", "bonds_to_the_slab_Å": {"F2–Ir(s)": [2.15], "F4–Ir(s)": [2.2], "F5–Ir(s)": [2.18]}, "own_bonds_Å": {"Ir1–F2": 2.02, "Ir1–F3": 1.88, "Ir1–F4": 1.99, "Ir1–F5": 2.0, "Ir1–F6": 1.88, "Ir1–F7": 1.87}, "bader_charge_e": -0.97, "bader_charges_e": {"Ir1": 2.18, "F2": -0.59, "F3": -0.47, "F4": -0.58, "F5": -0.57, "F6": -0.47, "F7": -0.47}, "work_function_eV": {"the_layer_alone": 6.81, "with_it": 7.59}, "moment_of_the_cell_μB": 1.41, "wavenumbers_cm-1": "39 41 76 78 110 123 182 186 197 208 223 231 296 310 328 412 429 447 615 620 652", "to_the_nearest_spectators_Å": ["F5–O(l) 2.56", "F6–O(l) 2.82", "F6–O(l) 3.07"], "structure_Å": "Ir1 0.00 0.00 2.57; F2 1.08 -1.08 1.25; F3 -1.04 1.01 3.76; F4 -1.35 0.33 1.15; F5 0.82 1.74 2.00; F6 -0.86 -1.60 3.05; F7 1.34 -0.27 3.85; Ir(s) 1.39 -0.68 -0.84; Ir(s) -0.75 1.04 -0.85; Ir(s) 1.62 1.92 -0.01; O(l) 3.16 1.47 1.01; O(l) -1.19 -3.80 1.31; O(l) -3.34 -2.15 1.33"}, "notes": ["IrF6* is bound differently on the clean face (Ir to 1 Ir; F to 1 Ir (×3)), so the two faces' values are of unlike states."], "doubts": ["Some of these results are doubtful; see the notes after them."], "notes_on_the_results": {"doubts": ["In rev-vdW-DF2 1 of 5 starts of IrF6* on the clean face didn't stay as they were. The lowest of those became IrF5* + F*, 0.66 eV below the given state, which may be short-lived."]}, "run_times": ["a search for a fragment's layers with the learned potential PET-MAD (94 atoms): 4,144 s on 16 vCPUs (AMD EPYC).", "anneals by molecular dynamics, and relaxations with a learned potential, and not DFT (80 atoms): 26 s on one shared H100.", "relaxations with a learned potential, and not DFT, 2 runs (80 to 87 atoms): 1 s each on one shared H100.", "rev-vdW-DF2 relaxation of a slab in our DFT code, 10 runs (80 to 87 atoms): 78 to 880 s each on 16 vCPUs (AMD EPYC, Intel Xeon).", "rev-vdW-DF2 single point on a slab in our DFT code, with a search for lower electronic states, 6 runs (80 to 87 atoms): 28 to 804 s each on 16 vCPUs (AMD EPYC).", "a search for a fragment's poses with the learned potential PET-MAD (79 atoms): 738 s on 16 vCPUs (AMD EPYC).", "a search for a fragment's poses among spectators with the learned potential PET-MAD (87 atoms): 807 s on 16 vCPUs (Intel Xeon).", "r²SCAN+rVV10 single point on a slab in our DFT code, with a search for lower electronic states, 4 runs (80 to 87 atoms): 174 to 771 s each on 16 vCPUs (AMD EPYC, Intel Xeon).", "optB88-vdW single point on a slab in our DFT code, with a search for lower electronic states, 4 runs (80 to 87 atoms): 74 to 873 s each on 16 vCPUs (AMD EPYC, Intel Xeon).", "RPBE single point on a slab in our DFT code, with a search for lower electronic states, 4 runs (80 to 87 atoms): 49 to 805 s each on 16 vCPUs (AMD EPYC, Intel Xeon).", "rev-vdW-DF2 force constants of an adsorbate by finite differences in our DFT code, 2 runs (87 atoms): 1,443 to 2,980 s each on 16 vCPUs (Intel Xeon).", "rev-vdW-DF2 relaxation with a molecule's height held in our DFT code, with the learned potential PET-MAD choosing the steps, 2 runs (87 atoms): 402 to 1,697 s each on 16 vCPUs (AMD EPYC, Intel Xeon)."]}